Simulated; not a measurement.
{"material": "CoIn₂ on GaN(0001)", "family": "contacts to nitride semiconductors", "design": {"semiconductor": "GaN", "face": "(0001)", "contact": "CoIn2"}, "name": "CoIn₂ on GaN(0001)", "semiconductor": "GaN", "semiconductor_face": "(0001)", "contact": "CoIn2", "contact_structure": "relaxed from COD 2106591", "contact_space_group": "Fddd", "spin": "collinear, started from parallel moments", "terminating_element": null, "segregated_element": null, "method": "Periodic cells of alternating semiconductor and contact, each with two interfaces and its own orientation of the contact, which takes the strain. The learned potential PET-MAD chose each cell's endings and arrangement. Our DFT code then relaxed all but the semiconductor's middle in r²SCAN (PAW, 480 eV). A barrier joins r²SCAN's Fermi level to the bulk's HSE06 band edges through the electrostatic potential in that middle, with spin–orbit coupling in the valence edge. It is the named face's, and the interface energy is the mean of that face's and the opposite one's. The interface energy is against the bulk semiconductor and the strained contact, whose strain energy is r²SCAN's, at the chemical potentials given, which are in the middle of any range that is left free, and against the pure element for any added atoms. What any stress in that crystal adds to their difference is taken out. The comparison with measurements doesn't test that strain energy. The interface energy with no reservoir has each cell at the potentials that favour it least, of those that the two crystals allow. A relaxation has settled once its forces are under 0.12 eV/Å and the next step promises under 0.03 eV, or once they are under 0.35 eV/Å and two steps have gained under 0.03 eV.", "check_against_measurements": {"summary": "This method failed its comparison with measurements on such contacts. Against published electron barriers of 13 contacts on GaN and AlN, it was 1.16 eV off (root mean square), though studies of n-type and p-type layers differ by more than that among themselves. Within one study, the difference between two contacts was 1.00 eV off, which is worse than the 0.42 eV of predicting none. AlGaN₂, BN, most compounds and interface energies are unchecked. That comparison came before the search was made to favour stoichiometric faces, and a rerun of most of its cases was still worse than predicting none. The calculated gaps of GaN and AlN are 3.15 and 5.61 eV, against a measured 3.43 (Liu et al., MRS Proceedings) and 6.02 (Physical Review B 82, 075208, 2010). So these values are this method's, and aren't known to be a real contact's.", "properties": {}}, "notes": ["with one cell, the barrier is that of the arrangement found, and another search could give a different one", "on this polar face the barrier is rough, as the potential's slope in the semiconductor's middle is followed in a straight line to the face", "every interface is clean and at 0 K; the search lets the outer 3 to 4 Å of each crystal mix, which for a reactive metal can take up most or all of the contact, as that may be only 11 Å thick", "the search is short and can miss the lowest arrangement, and the barriers have no image lowering or band bending", "the k-mesh is shifted to leave out the zone's centre, so states at a band's very edge aren't sampled; a negative barrier means that the Fermi level lies in the band, and its size is rough", "VASP supplied the band edges' small steps from the k-mesh to the true extrema, and the spin–orbit shift", "in choosing the cells, any more or less N than a stoichiometric face has was priced at whichever end of the semiconductor's range of chemical potentials favours it least", "the search could add or remove outer atoms, so the element that meets the contact needn't be the one that usually ends this face"], "electron_barrier_eV": 0.55, "hole_barrier_eV": 2.6, "hse06_band_gap_eV": 3.15, "interface_energy_J_per_m2": 1.19, "interface_energy_with_no_reservoir_J_per_m2": 1.19, "values_are": "means over the cells", "cells_without_a_result": 0, "barrier_standard_error_eV": 0.27, "barrier_standard_error_is": "from the 0.27 eV by which such a contact's cells usually scatter", "chemical_potentials_against_the_elements_eV": {"Ga": -0.65, "N": -0.65, "Co": 0.04, "In": 0.04}, "cells": [{"contact_face": "(001)", "contact_strains_percent": [5.3, 1.5], "area_angstrom2": 26.4, "formula": "Co6Ga27In14N27", "electron_barrier_eV": 0.55, "hole_barrier_eV": 2.6, "interface_energy_J_per_m2": 1.19, "rough_electron_barrier_at_the_opposite_face_eV": 1.94, "k_mesh": [6, 6, 1], "largest_force_eV_per_angstrom": 0.113, "relaxation_settled": true, "thickest_mixed_layer_angstrom": 0.0, "contact_atoms": 20, "contact_atoms_over_3.6_angstrom_from_the_semiconductors": 15, "structure_from_the_learned_potential": {"lattice_angstrom": [[0.0, 5.523, 0.0], [-4.783, -2.761, 0.0], [-2.419, 0.478, 38.879]], "species": ["In", "Co", "Co", "In", "In", "In", "N", "N", "N", "Ga", "Ga", "Ga", "N", "N", "N", "Ga", "Ga", "Ga", "N", "N", "N", "Ga", "Ga", "Ga", "N", "N", "N", "Ga", "Ga", "Ga", "N", "N", "N", "Ga", "Ga", "Ga", "N", "N", "N", "Ga", "Ga", "Ga", "N", "N", "N", "Ga", "Ga", "Ga", "N", "N", "N", "Ga", "Ga", "Ga", "N", "N", "N", "Ga", "Ga", "Ga", "In", "In", "In", "Co", "Co", "In", "In", "In", "In", "Co", "Co", "In", "In", "In"], "cartesian_positions_angstrom": [[-3.978, -1.387, -15.438], [-1.581, -0.006, -14.786], [-3.972, 1.371, -14.734], [-1.585, 2.756, -14.041], [-3.093, 0.11, -12.744], [-0.058, 5.394, -12.746], [-1.592, 2.762, -10.74], [-3.184, -0.002, -10.64], [-4.778, -2.76, -10.642], [-0.047, 1.871, -10.068], [-3.134, 1.876, -10.047], [-1.594, 4.541, -10.045], [-4.781, -0.918, -8.103], [-3.186, 1.842, -8.094], [-1.591, -0.922, -8.092], [-1.59, 2.76, -7.457], [-3.188, -0.0, -7.47], [0.002, 0.004, -7.469], [-3.188, -0.001, -5.511], [0.002, 0.001, -5.511], [-1.593, 2.762, -5.502], [0.002, 1.84, -4.872], [-1.592, -0.918, -4.873], [-3.188, 1.84, -4.873], [0.0, 1.841, -2.917], [-1.594, -0.92, -2.917], [-3.188, 1.841, -2.917], [-3.188, 0.0, -2.277], [0.0, 0.0, -2.277], [-1.594, 2.761, -2.277], [-3.188, 0.0, -0.32], [0.0, 0.0, -0.32], [-1.594, 2.761, -0.32], [0.0, 1.841, 0.32], [-1.594, -0.92, 0.32], [-3.188, 1.841, 0.32], [0.0, 1.841, 2.277], [-1.594, -0.92, 2.277], [-3.188, 1.841, 2.277], [-3.188, 0.0, 2.917], [0.0, 0.0, 2.917], [-1.594, 2.761, 2.917], [-3.187, -0.002, 4.886], [-0.004, -0.002, 4.886], [-1.596, 2.763, 4.886], [-0.0, 1.841, 5.493], [-1.596, -0.921, 5.51], [-3.19, 1.84, 5.493], [-0.002, 1.84, 7.465], [-3.192, 1.838, 7.464], [-1.597, -0.921, 7.502], [-3.209, 0.009, 8.082], [-1.597, 2.74, 8.078], [-4.768, -2.752, 8.08], [-3.206, 0.006, 10.075], [-1.597, 2.744, 10.064], [-4.775, -2.757, 10.068], [-1.599, -0.923, 10.428], [-0.006, 1.843, 10.805], [-3.194, 1.839, 10.807], [-3.129, 1.987, 13.454], [-0.11, 1.725, 13.454], [-1.61, 4.614, 14.852], [-3.997, 3.238, 15.525], [-1.613, 1.849, 15.585], [-4.004, 0.47, 16.142], [-2.464, 3.246, 17.689], [-0.748, 0.468, 17.689], [-4.0, 0.472, 19.219], [-1.606, 4.62, 19.758], [-3.999, 3.234, 19.905], [-1.611, 1.857, 20.416], [-3.141, -0.906, 21.967], [-0.077, 4.616, 21.968]]}, "structure_relaxed_in_r2scan": {"lattice_angstrom": [[0.0, 5.523, 0.0], [-4.783, -2.761, 0.0], [-2.425, 0.475, 39.05]], "species": ["In", "Co", "Co", "In", "In", "In", "N", "N", "N", "Ga", "Ga", "Ga", "N", "N", "N", "Ga", "Ga", "Ga", "N", "N", "N", "Ga", "Ga", "Ga", "N", "N", "N", "Ga", "Ga", "Ga", "N", "N", "N", "Ga", "Ga", "Ga", "N", "N", "N", "Ga", "Ga", "Ga", "N", "N", "N", "Ga", "Ga", "Ga", "N", "N", "N", "Ga", "Ga", "Ga", "N", "N", "N", "Ga", "Ga", "Ga", "In", "In", "In", "Co", "Co", "In", "In", "In", "In", "Co", "Co", "In", "In", "In"], "cartesian_positions_angstrom": [[-3.972, -1.392, -15.54], [-1.584, -0.016, -14.799], [-3.969, 1.378, -14.75], [-1.582, 2.755, -13.823], [-3.145, 0.049, -12.75], [-0.028, 5.456, -12.749], [-1.596, 2.762, -10.742], [-3.186, -0.002, -10.634], [-4.784, -2.76, -10.633], [-0.048, 1.869, -10.065], [-3.142, 1.87, -10.056], [-1.597, 4.546, -10.052], [-4.785, -0.92, -8.093], [-3.185, 1.842, -8.089], [-1.594, -0.924, -8.086], [-1.592, 2.76, -7.459], [-3.19, -0.001, -7.472], [0.001, 0.0, -7.472], [-3.188, -0.0, -5.506], [0.0, 0.0, -5.506], [-1.594, 2.76, -5.498], [0.001, 1.84, -4.878], [-1.594, -0.92, -4.879], [-3.19, 1.84, -4.879], [0.0, 1.841, -2.917], [-1.594, -0.92, -2.917], [-3.188, 1.841, -2.917], [-3.188, 0.0, -2.277], [0.0, 0.0, -2.277], [-1.594, 2.761, -2.277], [-3.188, 0.0, -0.32], [0.0, 0.0, -0.32], [-1.594, 2.761, -0.32], [0.0, 1.841, 0.32], [-1.594, -0.92, 0.32], [-3.188, 1.841, 0.32], [0.0, 1.841, 2.277], [-1.594, -0.92, 2.277], [-3.188, 1.841, 2.277], [-3.188, 0.0, 2.917], [0.0, 0.0, 2.917], [-1.594, 2.761, 2.917], [-3.188, 0.0, 4.875], [-0.002, 0.0, 4.876], [-1.595, 2.764, 4.876], [-0.0, 1.842, 5.503], [-1.596, -0.919, 5.51], [-3.189, 1.842, 5.503], [-0.0, 1.843, 7.46], [-3.19, 1.842, 7.46], [-1.597, -0.917, 7.472], [-3.199, 0.008, 8.1], [-1.595, 2.755, 8.094], [-4.776, -2.755, 8.096], [-3.2, 0.009, 10.065], [-1.596, 2.76, 10.052], [-4.78, -2.755, 10.056], [-1.598, -0.916, 10.561], [-0.006, 1.847, 10.787], [-3.19, 1.847, 10.788], [-3.135, 1.967, 13.404], [-0.083, 1.743, 13.403], [-1.602, 4.611, 14.607], [-3.999, 3.235, 15.512], [-1.607, 1.85, 15.56], [-3.995, 0.47, 16.129], [-2.442, 3.25, 17.653], [-0.779, 0.451, 17.652], [-4.006, 0.473, 19.253], [-1.612, 4.613, 19.824], [-4.008, 3.229, 19.927], [-1.614, 1.851, 20.459], [-3.151, -0.915, 22.12], [-0.072, 4.608, 22.124]]}}], "notes_on_the_results": {"notes": ["the learned potential has this contact's own cell up to 6% from r²SCAN's, so its choice of cells is less sure", "the learned potential has no spin; in r²SCAN the moments were started parallel, and some may have turned over; no other start was tried, though another order may lie lower, and the real crystal may be antiferromagnetic or nonmagnetic"]}, "run_times": ["structure search with the learned potential PET-MAD (74 atoms): 480 s on 16 vCPUs (AMD EPYC).", "r²SCAN relaxation in our DFT code (74 atoms): 590 s on 16 vCPUs (Intel Xeon).", "r²SCAN single point in our DFT code (74 atoms): 1,696 s on 16 vCPUs (Intel Xeon).", "r²SCAN relaxation of the bulk contact, strained and unstrained, in our DFT code (12 atoms): 4,073 s on 4 vCPUs (Intel Xeon)."]}